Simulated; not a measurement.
{"formula": "Pd2HfIn", "space_group": "Fm-3m", "property": "optical response and colour of a metal", "method": {"name": "r²SCAN", "program": "dft", "known_error": "In our tests on 21 metals, its reflectance near 633 nm missed the measured one by 4 percentage points in the median, but by 19 to 28 in copper, TiN and AuAl₂, and in an earlier test by 38 in VN."}, "notes": ["The spectrum is that of independent particles, without local fields or spin–orbit coupling. The free electrons' damping isn't calculated, but taken as 0.1 eV. The transitions between bands are smeared by 0.1 eV, and their lifetimes, which would smooth peaks and dips, are left out.", "A reflectance is a flat surface's at normal incidence, and the colour is that of its mirror reflection in daylight. They and ε are means over polarisations. The film is free-standing and has that mean ε, and the sunlight is AM1.5G. The sphere is far smaller than the wavelength, and a value for a range is a mean over photon energy. The dip is the lowest clear local minimum from 390 to 750 nm, and its place is only rough.", "The lowest plasmon is taken as the first energy at which ε₁ rises through zero with an ε₂ under 2, or under 5 if that zero is sharp. The strongest peak of energy loss can lie far higher. Over 8 eV ε₁ often grazes zero, so the plasmon can be many eV wide, and another zero could have counted. Its energy hasn't been tested against measurement."], "structure": {"cell": {"a": 6.546}, "sites": [["Pd", "8c", 0.25, 0.25, 0.25], ["Hf", "4a", 0, 0, 0], ["In", "4b", 0.5, 0.5, 0.5]], "relaxed_in": "r²SCAN", "starting_structure": "a calculated one from the Materials Cloud three-dimensional crystals database, as copied in the data set Massive Atomic Diversity"}, "values": {"unscreened_plasma_energy_of_free_electrons_eV": 4.59, "lowest_plasmon_eV": 13.08, "interband_onset_eV": null, "reflectance_percent": {"450 nm": 37, "550 nm": 31, "633 nm": 49, "650 nm": 53}, "permittivity_at_633_nm": {"ε1": -3.2, "ε2": 7.7}, "dip_in_reflectance": {"wavelength_nm": 530, "reflectance_percent": 30}, "interband_ε2": {"0.5 eV": 44, "0.75 eV": 33, "1 eV": 44, "1.25 eV": 28, "1.5 eV": 16, "2 eV": 7.1, "3 eV": 9.7, "5 eV": 11}, "plasmonic_quality_−ε1/ε2_at_633_nm": 0.41, "colour_CIELAB": {"L*": 65, "a*": 13, "b*": -2, "C*": 14}, "sunlight_absorbed_by_an_opaque_piece_percent": 44, "daylight_through_a_10_nm_film_percent": 49, "absorption_of_a_small_sphere_in_water_um2_per_um3": {"400 to 700 nm": 20, "700 to 1350 nm": 6.2}, "mean_interband_ε2_from_800_to_2500_nm": 32}, "ground_state": {"method": "r²SCAN", "program": "dft", "energy_above_hull_meV_per_atom": 0, "magnetic_order": "none"}, "notes_on_the_results": {"notes": ["The mean ε₁ first rises through zero at 2.11 eV, but with an ε₂ of 7.1 that is too damped to count as a plasmon. The lowest zero that is sharp, or has little loss, is the plasmon at 13.08 eV.", "Up to 8 eV, the mean ε₂ of the transitions between bands has local peaks of 44 at 1.0 eV and 14 at 4.2 eV. It is already over 1 at 0.3 eV, the lowest energy that is looked at, so no onset is given. A clear window, in which it stays under 1 just above the plasmon, is looked for only where the plasmon lies under 5 eV.", "Between 0.5 and 5 eV, a small sphere of it in water absorbs with its most prominent peak at 2.00 eV, where its cross-section for each volume is 28 μm² per μm³ and ε is −2.2 + 7.4i. By 5 eV that cross-section has risen further, to 38. The sphere's plasmon needs ε₁ near −3.5 and a small ε₂."]}, "run_times": {"this_property": ["r²SCAN single point with independent-particle optics (4 atoms, 1,024 k-points, 37 empty bands): 1.8 min on 4 vCPUs (AMD EPYC)."]}}